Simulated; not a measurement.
{"formula": "AgMn(PO4)2", "space_group": "C2/m", "property": "relaxed structure and formation energy", "method": {"name": "r²SCAN+U (U = 1.7 eV on Mn)", "program": "dft", "known_error": "On oxides and halides with a U in our tests, it missed measured formation enthalpies by 0.03 eV per atom and volumes by 1% on average. Its competing phases and elements may have used any of our builds. Put on one zero, their energies agreed within 0.13 meV per atom in nine of ten, but about one magnetic run in fifty ended in another state."}, "notes": ["A learned potential took the relaxation's first steps, and DFT finished it. No distortion of lower symmetry was looked for, except any that an order of spins or orbitals brings, so the crystal may be unstable against one.", "The hull is built from a list of measured and predicted phases of these elements, in the same method. Most of those were relaxed by a learned potential and then loosely by DFT, which in a few left the potential's cell as it was.", "The energies of the metals with a U, and of O₂, F₂ and Cl₂, each have a shift that is fitted to measured formation enthalpies.", "A label such as O1 counts that element's sites, in the structure's order.", "Through its 6 O, Ag shares edges with 2 Mn, and corners with 6 P. Through its 6 O, Mn shares edges with 2 Ag, and corners with 6 P. Through its 4 O, P shares corners with 3 Ag and 3 Mn.", "The formation energy is relative to fcc Ag, Mn's fitted energy, black P (measured enthalpies usually start from red P or else from white P, which lies higher) and O₂'s fitted energy.", "Our list of phases has no other structure of this formula, so none was compared.", "Its gap is called direct or indirect in the zone of the magnetic cell, which is twice as large as the crystal's primitive cell and folds its bands.", "r²SCAN+U can choose the wrong magnetic order, or give one to a crystal that really has none."], "caution": "Some of these results are doubtful; see the notes after them.", "structure": {"cell": {"a": 7.857, "b": 5.169, "c": 6.829, "beta": 93.26}, "sites": [["Ag", "2a", 0, 0, 0], ["Mn", "2c", 0, 0, 0.5], ["P", "4i", 0.3451, 0, 0.2826], ["O", "4i", 0.2299, 0, 0.4546], ["O", "4i", 0.2585, 0, 0.0793], ["O", "8j", 0.0374, 0.2556, 0.7007]], "relaxed_in": "r²SCAN+U (U = 1.7 eV on Mn)", "before_relaxation": {"source": "a calculated one, made by putting other elements into a structure from the Materials Project or the Crystallography Open Database and relaxing it with the learned potential PET-OMat", "space_group": "C2/m", "cell": {"a": 7.998, "b": 5.305, "c": 6.959, "beta": 93.86}, "sites": [["Ag", "2a", 0, 0, 0], ["Mn", "2c", 0, 0, 0.5], ["P", "4i", 0.3424, 0, 0.2826], ["O", "4i", 0.2293, 0, 0.4523], ["O", "4i", 0.2536, 0, 0.0805], ["O", "8j", 0.0419, 0.2594, 0.7033]]}}, "values": {"formation_energy_eV_per_atom": -1.92, "energy_above_hull_meV_per_atom": 16, "band_gap_eV": 0.44, "gap_is_direct": false, "least_direct_gap_eV": 0.45, "density_g_per_cm3": 4.23, "volume_Å3_per_atom": 11.54, "magnetic_order": "antiferromagnetic", "kind_of_order_is_decided_in_this_method": true, "net_moment_μB_per_formula_unit": 0.0, "dimensions_of_bonding": 3, "is_polar": false, "nearest_neighbours_Å": {"P–O": 1.51, "Mn–O": 1.85, "Ag–O": 2.07}, "neighbours": {"Ag": "6 O (2 at 2.07 and 4 at 2.47 Å, the nearest two 180° apart)", "Mn": "6 O (2 at 1.85 and 4 at 1.91 Å) [MnO₆ octahedron]", "P": "4 O (1 at 1.51, 1 at 1.52 and 2 at 1.56 Å)", "O1": "1 P at 1.52 Å and 1 Mn at 1.85 Å (P–O–Mn 139°)", "O2": "1 P at 1.51 Å and 1 Ag at 2.07 Å (P–O–Ag 129°)", "O3": "1 P at 1.56 Å, 1 Mn at 1.91 Å (P–O–Mn 132°) and 1 Ag at 2.47 Å"}, "shortest_distances_of_other_pairs_Å": {"Ag–Mn": 3.41}, "lowest_mixture_of_other_formulas": [{"formula": "AgMnP2O7", "space_group": "P2_1/c", "share_of_atoms": 0.917, "formation_energy_eV_per_atom": -2.113, "structure_is_by_analogy": true}, {"formula": "O2", "share_of_atoms": 0.083}], "energy_above_that_mixture_meV_per_atom": 16}, "notes_on_the_results": {"notes": ["In a separate calculation of its elastic constants at 0 K, a strain lowered the structure's energy, so it came out mechanically unstable. These values are for it undistorted.", "Occupations of the d shells' natural orbitals, out of 1 for each spin, with U = 1.7 eV on Mn: Mn, majority 0.99 × 3, 0.49, 0.44 and minority 0.31, 0.29, 0.15, 0.13, 0.10.", "The electrons with a U may settle in several states, and this is the lowest that a search found in this cell.", "The crystal has moments on Ag, which has no U, and in our tests on such compounds the gap in r²SCAN+U was typically a third of HSE06's."]}, "run_times": {"relaxation_and_ground_state": ["r²SCAN+U single point, 17 runs: from 12 s (12 atoms, 75 k-points, spin-polarised) to 19 s (24 atoms, 24 k-points, spin-polarised, light settings) on 4 vCPUs (AMD EPYC), summing to 4.4 min.", "r²SCAN+U single point, 16 runs (spin-polarised): from 8 s (12 atoms, 180 k-points, light settings) to 24 s (24 atoms, 72 k-points, light settings) on 16 vCPUs (AMD EPYC), summing to 3.6 min.", "r²SCAN+U search for the lowest filling of the orbitals, 2 runs (spin-polarised, light settings): 11 s (24 atoms, 12 k-points) and 12 s (12 atoms, 18 k-points) on 4 vCPUs (AMD EPYC).", "r²SCAN+U relaxation, 2 runs (spin-polarised): 17 s (12 atoms, 147 k-points, 7 steps) and 18 s (24 atoms, 72 k-points, 5 steps) on 16 vCPUs (AMD EPYC).", "r²SCAN+U single point with band energies, 3 runs (24 atoms, 144 k-points, spin-polarised): from 11 s (bands at 10 k-points) to 43 s (bands at 160 k-points) on 16 vCPUs (AMD EPYC), summing to 69 s.", "Together these used 1.7 vCPU-hours."]}}